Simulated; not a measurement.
{"formula": "BaSr2ZnO4", "space_group": "Cmcm", "property": "infrared spectrum", "method": {"name": "r²SCAN, from the harmonic vibrations at Γ and the Born charges", "program": "dft", "known_error": "In our tests of r²SCAN on 200 measured infrared and Raman lines of 41 crystals, half of the frequencies were within 1.6% and nine in ten within 7%, soft ones worst, but no intensity was compared with a measurement."}, "notes": ["By symmetry, the optical modes are 7Ag + 5B1g + 2B2g + 7B3g, seen in Raman spectra alone; 8B1u + 8B2u + 5B3u, seen in infrared spectra alone; and 3Au, seen in neither.", "Only a few kinds of bond are examined in naming a mode's motion, so it may also stretch others.", "The lines are at their harmonic, transverse frequencies, and a negative one is imaginary. Stability away from Γ wasn't calculated. Intensities are areas, averaged over directions and for a mole of the formula as it's written. A relative one has the largest as 100, and is null where symmetry forbids the line. Brackets give the direction of the field that is absorbed. Only the main shares of the kinetic energy are given.", "The remaining notes are on the crystal's structure and ground state.", "The gap in r²SCAN is typically 20 to 30% too narrow, by our tests."], "caution": "Some of these results are doubtful; see the notes after them.", "values": {"infrared_active_lines": 21, "strongest_line_cm-1": null, "as_calculated_for_the_unstable_structure": {"strongest_line_cm-1": 207, "its_intensity_km_per_mol": 1204, "total_intensity_km_per_mol": 4713, "highest_polar_longitudinal_frequency_cm-1": 597, "lines": [{"frequency_cm-1": -69, "symmetry": "B1u (∥ c)", "relative_intensity": 12, "raman_active": false, "kinetic_energy": "O 49%, Ba 36%"}, {"frequency_cm-1": 59, "symmetry": "B1g", "relative_intensity": null, "raman_active": true, "kinetic_energy": "Ba 91%"}, {"frequency_cm-1": 66, "symmetry": "Ag", "relative_intensity": null, "raman_active": true, "kinetic_energy": "Ba 69%, Zn 25%"}, {"frequency_cm-1": 75, "symmetry": "B2u (∥ b)", "relative_intensity": 5, "raman_active": false, "kinetic_energy": "Sr 36%, O 35%, Ba 28%"}, {"frequency_cm-1": 76, "symmetry": "B3u (∥ a)", "relative_intensity": 3, "raman_active": false, "kinetic_energy": "Ba 68%, Sr 24%"}, {"frequency_cm-1": 78, "symmetry": "Au", "relative_intensity": null, "raman_active": false, "kinetic_energy": "Sr 88%"}, {"frequency_cm-1": 83, "symmetry": "B3g", "relative_intensity": null, "raman_active": true, "kinetic_energy": "Ba 94%"}, {"frequency_cm-1": 85, "symmetry": "B1u (∥ c)", "relative_intensity": 3, "raman_active": false, "kinetic_energy": "Sr 80%"}, {"frequency_cm-1": 98, "symmetry": "B1g", "relative_intensity": null, "raman_active": true, "kinetic_energy": "Zn 44%, Sr 38%"}, {"frequency_cm-1": 115, "symmetry": "B2u (∥ b)", "relative_intensity": 0, "raman_active": false, "kinetic_energy": "Sr 57%, O 18%"}, {"frequency_cm-1": 127, "symmetry": "B2g", "relative_intensity": null, "raman_active": true, "kinetic_energy": "Sr 99%"}, {"frequency_cm-1": 133, "symmetry": "B3u (∥ a)", "relative_intensity": 0, "raman_active": false, "kinetic_energy": "Zn 69%, Sr 25%"}, {"frequency_cm-1": 135, "symmetry": "B3g", "relative_intensity": null, "raman_active": true, "kinetic_energy": "Sr 64%, Zn 25%"}, {"frequency_cm-1": 143, "symmetry": "Ag", "relative_intensity": null, "raman_active": true, "kinetic_energy": "Sr 46%, Zn 24%, Ba 18%"}, {"frequency_cm-1": 144, "symmetry": "B1g", "relative_intensity": null, "raman_active": true, "kinetic_energy": "Sr 60%, Zn 38%"}, {"frequency_cm-1": 163, "symmetry": "B1u (∥ c)", "relative_intensity": 0, "raman_active": false, "kinetic_energy": "O 49%, Zn 26%, Ba 19%"}, {"frequency_cm-1": 163, "symmetry": "B2u (∥ b)", "relative_intensity": 28, "raman_active": false, "kinetic_energy": "Zn 39%, O 27%, Ba 23%"}, {"frequency_cm-1": 177, "symmetry": "Ag", "relative_intensity": null, "raman_active": true, "kinetic_energy": "Sr 59%, Zn 19%"}, {"frequency_cm-1": 184, "symmetry": "B3g", "relative_intensity": null, "raman_active": true, "kinetic_energy": "Sr 54%, Zn 40%"}, {"frequency_cm-1": 204, "symmetry": "Ag", "relative_intensity": null, "raman_active": true, "kinetic_energy": "Sr 87%"}, {"frequency_cm-1": 207, "symmetry": "B3u (∥ a)", "relative_intensity": 100, "raman_active": false, "kinetic_energy": "O 84%"}, {"frequency_cm-1": 210, "symmetry": "B1u (∥ c)", "relative_intensity": 1, "raman_active": false, "kinetic_energy": "O 53%, Zn 29%, Sr 17%"}, {"frequency_cm-1": 210, "symmetry": "Au", "relative_intensity": null, "raman_active": false, "kinetic_energy": "O 93%"}, {"frequency_cm-1": 211, "symmetry": "B2u (∥ b)", "relative_intensity": 9, "raman_active": false, "kinetic_energy": "O 57%, Sr 39%"}, {"frequency_cm-1": 212, "symmetry": "B1g", "relative_intensity": null, "raman_active": true, "kinetic_energy": "O 89%"}, {"frequency_cm-1": 215, "symmetry": "B2g", "relative_intensity": null, "raman_active": true, "kinetic_energy": "O 99%"}, {"frequency_cm-1": 219, "symmetry": "B3g", "relative_intensity": null, "raman_active": true, "kinetic_energy": "Sr 75%, Zn 22%"}, {"frequency_cm-1": 228, "symmetry": "B1u (∥ c)", "relative_intensity": 49, "raman_active": false, "kinetic_energy": "O 48%, Sr 42%"}, {"frequency_cm-1": 246, "symmetry": "B3g", "relative_intensity": null, "raman_active": true, "kinetic_energy": "O 99%"}, {"frequency_cm-1": 293, "symmetry": "B2u (∥ b)", "relative_intensity": 66, "raman_active": false, "kinetic_energy": "O 62%, Zn 29%"}, {"frequency_cm-1": 298, "symmetry": "Ag", "relative_intensity": null, "raman_active": true, "kinetic_energy": "O 63%, Zn 28%"}, {"frequency_cm-1": 304, "symmetry": "B3u (∥ a)", "relative_intensity": 9, "raman_active": false, "kinetic_energy": "O 97%", "motion": "stretches Zn–O"}, {"frequency_cm-1": 305, "symmetry": "B1g", "relative_intensity": null, "raman_active": true, "kinetic_energy": "O 98%", "motion": "stretches Zn–O"}, {"frequency_cm-1": 320, "symmetry": "B1u (∥ c)", "relative_intensity": 19, "raman_active": false, "kinetic_energy": "O 92%"}, {"frequency_cm-1": 342, "symmetry": "Au", "relative_intensity": null, "raman_active": false, "kinetic_energy": "O 95%"}, {"frequency_cm-1": 342, "symmetry": "B3u (∥ a)", "relative_intensity": 29, "raman_active": false, "kinetic_energy": "O 95%"}, {"frequency_cm-1": 366, "symmetry": "Ag", "relative_intensity": null, "raman_active": true, "kinetic_energy": "O 99%"}, {"frequency_cm-1": 371, "symmetry": "B2u (∥ b)", "relative_intensity": 8, "raman_active": false, "kinetic_energy": "O 92%"}, {"frequency_cm-1": 379, "symmetry": "B3g", "relative_intensity": null, "raman_active": true, "kinetic_energy": "O 97%"}, {"frequency_cm-1": 406, "symmetry": "B1u (∥ c)", "relative_intensity": 6, "raman_active": false, "kinetic_energy": "O 90%"}, {"frequency_cm-1": 410, "symmetry": "B2u (∥ b)", "relative_intensity": 8, "raman_active": false, "kinetic_energy": "O 99%"}, {"frequency_cm-1": 501, "symmetry": "B1u (∥ c)", "relative_intensity": 27, "raman_active": false, "kinetic_energy": "O 93%", "motion": "stretches Zn–O"}, {"frequency_cm-1": 540, "symmetry": "B3g", "relative_intensity": null, "raman_active": true, "kinetic_energy": "O 87%", "motion": "stretches Zn–O"}, {"frequency_cm-1": 559, "symmetry": "Ag", "relative_intensity": null, "raman_active": true, "kinetic_energy": "O 96%", "motion": "stretches Zn–O"}, {"frequency_cm-1": 584, "symmetry": "B2u (∥ b)", "relative_intensity": 6, "raman_active": false, "kinetic_energy": "O 94%", "motion": "stretches Zn–O"}]}}, "structure": {"cell": {"a": 3.58, "b": 12.109, "c": 12.345}, "sites": [["Ba", "4c", 0, 0.1059, 0.25], ["Sr", "8f", 0, 0.369, 0.0459], ["Zn", "4c", 0, 0.8335, 0.25], ["O", "4a", 0, 0, 0], ["O", "4c", 0, 0.4218, 0.25], ["O", "8f", 0, 0.2658, 0.6264]], "relaxed_in": "r²SCAN", "starting_structure": "a calculated one from the Alexandria database"}, "ground_state": {"method": "r²SCAN", "program": "dft", "energy_above_hull_meV_per_atom": 23, "magnetic_order": "none"}, "notes_on_the_results": {"notes": ["No line or strength counts as a value, since the structure is unstable.", "The Born charges, as means over directions and each element's atoms, are 2.64 for Ba, 2.40 for Sr, 1.86 for Zn and −2.33 for O. A line's dipole needn't follow from the mean Born charges, since their principal values run from −2.84 to −1.93 for O.", "An imaginary frequency means that in r²SCAN the crystal would distort along that vibration. Moving the atoms along the vibration at 69i cm⁻¹ would lower the space group to Cmc2_1."]}, "run_times": {"this_property": ["r²SCAN DFPT Γ-point phonons, permittivity and Born charges with their ground state (16 atoms, 48 k-points, further k-points of its own for the field's response): 40 s on 16 vCPUs (AMD EPYC)."]}}